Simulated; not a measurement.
{"formula": "Ag2MgSiTe4", "space_group": "I-42m", "property": "spin–orbit splittings at the band edges", "method": {"name": "r²SCAN with spin–orbit coupling", "program": "dft", "known_error": "In our tests on 11 semiconductors with no atom heavier than tellurium, r²SCAN's split-off energies were typically 5% under the measured ones (in Carrier and Wei, arXiv:cond-mat/0403409), while its gaps are usually too narrow, and its spin splittings have had only one test against measurement (Sakano et al., arXiv:1205.3005)."}, "notes": ["The bands, and so the gap, were made self-consistent with spin–orbit coupling, with no atom moved.", "The remaining notes are on the crystal's structure and ground state.", "r²SCAN+rVV10 puts Cu's and Ag's filled d levels too high, so such a compound's gap is typically 0.6 to 1.1 eV too narrow, and can close.", "With spin–orbit coupling a gap in r²SCAN+rVV10 is usually too narrow, so it needn't be nearer the real one than the gap without."], "caution": "Some of these results are doubtful; see the notes after them.", "structure": {"cell": {"a": 6.265, "c": 12.552}, "sites": [["Ag", "4d", 0, 0.5, 0.25], ["Mg", "2a", 0, 0, 0], ["Si", "2b", 0, 0, 0.5], ["Te", "8i", 0.2296, 0.2296, 0.3799]], "relaxed_in": "r²SCAN+rVV10", "starting_structure": "a calculated one, made by putting other elements into a structure from the Materials Project or the Crystallography Open Database and relaxing it with the learned potential PET-OMat"}, "values": {"r²SCAN_gap_without_the_coupling_eV": 1.02, "r²SCAN_gap_with_the_coupling_eV": 0.84, "valence_top_at": "Γ", "conduction_bottom_at": "Γ", "valence_spin_splitting_meV": 1, "valence_spin_splitting_coefficient_α_eV_Å": 0.16, "conduction_spin_splitting_meV": 0, "conduction_spin_splitting_coefficient_α_eV_Å": 0.08}, "ground_state": {"method": "r²SCAN+rVV10", "program": "dft", "energy_above_hull_meV_per_atom": 26, "magnetic_order": "none"}, "notes_on_the_results": {"notes": ["Without the coupling, the valence edge at Γ has three levels within 353 meV. With it, the second pair of levels there lies 151 meV lower than the first, and the third 754 meV lower. The closest fit to one threefold level has a split-off energy of 597 meV. That doesn't count as a value, since levels so far apart may be unrelated, and fit by chance.", "Without the coupling, the conduction edge isn't a threefold level that lies clear of the other bands, so it gets no split-off energy.", "Spins at the valence edge: the band's two branches lie 1.2 meV apart. The edge lies 0.004 Å⁻¹ from Γ, where time reversal makes them meet, and under 1 meV higher than the band there. Near Γ they part by 2αk, with a linear coefficient α of 0.16 eV Å across [0 0 1] and next to nothing along it. The two branches carry next to no spin.", "Spins at the conduction edge: the band's two branches lie within 1 meV of each other. Near Γ they part by 2αk, with a linear coefficient α of 0.08 eV Å across [0 0 1] and next to nothing along it. The spins turn the opposite way to k as k goes round the point, in Dresselhaus's pattern. Their component along any one axis makes up at most 50% of their squared length, with each direction of k weighted by its splitting squared."]}, "run_times": {"this_property": ["r²SCAN single point, 2 runs (8 atoms): 7 s (36 k-points) and 15 s (147 k-points) on 4 vCPUs (Intel Xeon).", "r²SCAN single point with band energies, 2 runs (8 atoms, 36 k-points): 8 s (bands at 17 k-points) and 17 s (bands at 39 k-points) on 4 vCPUs (AMD EPYC).", "r²SCAN+SOC single point with band energies (8 atoms, 36 k-points, with a search for the band edges): 54 s on 16 vCPUs (AMD EPYC).", "Together these used 18 vCPU-minutes."]}}